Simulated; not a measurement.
{"formula": "Ba2PtBi3", "space_group": "Fmmm", "property": "Bader charges", "method": {"name": "r²SCAN+rVV10, with Bader's analysis of the density", "program": "our DFT code", "known_error": "In our tests on over 100 crystals, our DFT code's and VASP's mean charges of an element differed by 0.01 e in the median, and by about 0.3 e at most, in perchlorates, where our DFT code's match a calculation with all the electrons."}, "notes": ["Sites are numbered by element in the order of the structure's list, and are given only where an element's atoms differ by 0.05 e or more.", "A Bader charge is not an oxidation state: in a salt it's usually smaller, and in an alloy it also counts how the atoms share the space.", "Our own script averages the atoms' charges, and gives any maximum of the density on a bond between two like atoms of a non-metal or metalloid to those atoms.", "Electrons between the atoms, as in an electride, count as an atom's unless the density has a maximum there.", "The values leave out spin–orbit coupling."], "values": {"mean_charges_e": {"Ba": 1.31, "Pt": -1.08, "Bi": -0.51}, "charges_of_unlike_sites_e": {"Ba1": 1.28, "Ba2": 1.33}, "mean_basin_volumes_Å3": {"Ba": 29.7, "Pt": 33.2, "Bi": 39.9}}, "structure": {"cell": {"a": 9.759, "b": 9.839, "c": 17.693}, "sites": [["Ba", "8f", 0.25, 0.25, 0.25], ["Ba", "8h", 0, 0.2444, 0], ["Pt", "8i", 0, 0, 0.1345], ["Bi", "8i", 0, 0, 0.2896], ["Bi", "16n", 0.2376, 0, 0.4093]], "relaxed_in": "r²SCAN+rVV10", "starting_structure": "a calculated one from the Alexandria database"}, "ground_state": {"method": "r²SCAN+rVV10", "program": "our DFT code", "energy_above_hull_meV_per_atom": 98, "magnetic_order": "none"}, "run_times": {"this_property": ["Our DFT code, r²SCAN+rVV10 single point with Bader charges (12 atoms, 200 k-points): 29 s on 16 vCPUs (Intel Xeon)."]}}